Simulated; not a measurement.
{"formula": "Pa2Se2S", "space_group": "R-3m", "property": "band gap", "method": {"name": "HSE06, without phonons or spin–orbit coupling", "program": "dft", "known_error": "In our tests HSE06 closed several narrow gaps, of up to 0.3 eV, and an optical one of 0.75 eV. A zero can also be false where the real crystal has a lower symmetry."}, "notes": ["The calculation keeps the crystal's symmetry, so it could miss a gap that needs orbitals or charges to order, or atoms to pair.", "The remaining notes are on the crystal's structure and ground state.", "Few compounds of Pa have been made, so a missing competing phase is likelier than usual.", "r²SCAN puts the filled 5f levels of protactinium too high and the empty ones too low, which can close a gap."], "values": {"band_gap_eV": 0.0, "band_gap_with_spin_orbit_eV": null}, "structure": {"cell": {"a": 3.955, "c": 28.378}, "sites": [["Pa", "6c", 0, 0, 0.3866], ["Se", "6c", 0, 0, 0.2212], ["S", "3a", 0, 0, 0]], "relaxed_in": "r²SCAN+rVV10", "starting_structure": "a calculated one from the Alexandria database"}, "ground_state": {"method": "r²SCAN+rVV10", "program": "dft", "energy_above_hull_meV_per_atom": 37, "band_gap_eV": 0.0, "band_gap_with_spin_orbit_eV": 0.0, "magnetic_order": "none"}, "notes_on_the_results": {"notes": ["HSE06 with spin–orbit coupling wasn't run, since so plain a metal would have no gap with it either."]}, "run_times": {"this_property": ["HSE06 single point with band energies (5 atoms, 121 k-points, bands at 6 k-points): 47 s on 16 vCPUs (AMD EPYC).", "HSE06 single point (5 atoms, 121 k-points): 60 s on 16 vCPUs (Intel Xeon).", "Together these used 29 vCPU-minutes."]}}